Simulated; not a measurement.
{"formula": "C12H9NO3", "space_group": "P-1", "property": "orbital make-up of the electronic states", "method": {"name": "r²SCAN+rVV10, with Löwdin's projections of the states", "program": "our DFT code", "known_error": "In our tests on 61 crystals, our DFT code and VASP agreed within 0.05 eV on a centre and 1 point on a share nine times in ten, but another choice of orbitals often changes a share by 10 to 60% of itself, and typically moves a centre by 0.1 eV, or by 0.3 for an early metal's d and 0.7 for a metal's p."}, "notes": ["Our DFT code projects the states on free atoms' orbitals, made orthogonal by Löwdin's method, and our own script averages over energy, so counts and shares are approximate.", "A shell's centre is the mean energy of the middle 80% of its filled states, over all its element's atoms, and its marks are the means around their 10% and 90% points. Its count includes its share of the bonds, so a formally empty shell has one too.", "Energies are from the valence-band top, and states are counted down to −12 eV. A shell may have gaps between its marks, so its centre is a mean and needn't be a level. Weight in a distant band can pull a mark far out, and the centre too.", "The shares of the highest filled and the lowest empty state are means over any states that are degenerate with them. Those within 0.3 eV can differ, since a flatter band nearby can outweigh that state.", "The rest of the states lies in shells that aren't named, such as most elements' outer s, or in no orbital, as between the atoms."], "caution": "Some of these results are doubtful; see the notes after them.", "structure": {"cell": {"a": 4.787, "b": 9.549, "c": 11.061, "alpha": 87.31, "beta": 77.94, "gamma": 81.27}, "sites": [["C", "2i", 0.02, 0.1996, 0.1849], ["C", "2i", 0.031, 1.0106, 0.6854], ["C", "2i", 0.0744, 0.1196, 0.2892], ["C", "2i", 0.1462, 0.8504, 0.8872], ["C", "2i", 0.195, 0.0576, 0.7607], ["C", "2i", 0.2297, 0.173, 0.3675], ["C", "2i", 0.2578, 0.9772, 0.862], ["C", "2i", 0.2664, 0.5927, 0.3357], ["C", "2i", 0.3569, 0.2242, 0.435], ["C", "2i", 0.3855, 0.6611, 0.4226], ["C", "2i", 0.4924, 0.2833, 0.5106], ["C", "2i", 0.5071, 0.5179, 0.2344], ["H", "2i", -0.0146, 0.0733, 0.6057], ["H", "2i", 0.1069, 0.298, 0.1624], ["H", "2i", 0.126, 0.6711, 0.2914], ["H", "2i", 0.1333, 0.5146, 0.3829], ["H", "2i", 0.2795, 0.1569, 0.7394], ["H", "2i", 0.2907, 0.5247, 0.103], ["H", "2i", 0.3878, 0.0125, 0.9202], ["H", "2i", 0.3597, 0.5647, 0.7227], ["H", "2i", 0.3564, 0.4052, 0.812], ["O", "2i", 0.0665, 0.6669, 0.027], ["O", "2i", 0.3905, 0.4513, 0.1492], ["O", "2i", 0.3877, 0.7959, 0.0473], ["N", "2i", 0.2052, 0.7656, 0.9942]], "relaxed_in": "r²SCAN+rVV10", "starting_structure": "a measured one from the Crystallography Open Database"}, "values": {"filled_shells": {"C 2p": {"electrons_per_atom": 2.8, "centre_eV": -4.95, "lower_mark_eV": -9.6, "upper_mark_eV": -1.1}, "H 1s": {"electrons_per_atom": 0.7, "centre_eV": -5.94, "lower_mark_eV": -10.4, "upper_mark_eV": -2.7}, "O 2p": {"electrons_per_atom": 4.5, "centre_eV": -4.12, "lower_mark_eV": -8.9, "upper_mark_eV": -1.5}, "N 2p": {"electrons_per_atom": 1.8, "centre_eV": -8.48, "lower_mark_eV": -9.2, "upper_mark_eV": -7.0}}, "shares_within_0.3_eV_of_the_valence_band_top_percent": {"C 2p": 92, "O 2p": 5, "H 1s": 1, "the rest": 1}, "shares_within_0.3_eV_of_the_conduction_band_bottom_percent": {"O 2p": 41, "C 2p": 29, "N 2p": 26, "the rest": 3}, "shares_of_the_highest_filled_state_percent": {"C 2p": 94, "O 2p": 4, "H 1s": 1, "the rest": 1}, "shares_of_the_lowest_empty_state_percent": {"O 2p": 41, "C 2p": 31, "N 2p": 25, "the rest": 2}}, "ground_state": {"method": "r²SCAN+rVV10", "program": "our DFT code", "energy_above_hull_meV_per_atom": 474, "magnetic_order": "none"}, "notes_on_the_results": {"notes": ["What a shell has below the lowest energy that is counted, as in the 2s bands of N, O and F, is left out, so its count can be short. That limit may run through a band here, so the marks and centres of H 1s may depend on it.", "The remaining notes are on the crystal's structure and ground state.", "Its volume ends 9% smaller than in the measured structure from which it began. The calculation leaves out thermal and zero-point expansion.", "In our tests on crystals of molecules, so narrow a gap in r²SCAN+rVV10 was typically 25 to 40% narrower than HSE06's, which may itself be too narrow."]}, "run_times": {"this_property": ["Our DFT code, r²SCAN+rVV10 single point with density of states (50 atoms, 54 k-points, 360-point k-mesh for the density of states): 1.8 min on 16 vCPUs (AMD EPYC)."]}}